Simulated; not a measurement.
{"formula": "MnTiTaO6", "space_group": "P4_2nm", "property": "Bader charges", "method": {"name": "r²SCAN+U (U = 1.7 eV on Mn and 1.4 eV on Ti), with Bader's analysis of the density", "program": "our DFT code", "known_error": "In our tests on over 100 crystals, our DFT code's and VASP's mean charges of an element differed by 0.01 e in the median, and by about 0.3 e at most, in perchlorates, where our DFT code's match a calculation with all the electrons."}, "notes": ["A Bader charge is not an oxidation state: in a salt it's usually smaller, and in an alloy it also counts how the atoms share the space.", "Our own script averages the atoms' charges, and gives any maximum of the density on a bond between two like atoms of a non-metal or metalloid to those atoms.", "The values leave out spin–orbit coupling.", "The remaining notes are on the crystal's structure and ground state.", "In our tests on oxides, the gap in r²SCAN with a U missed measured ones by 0.5 eV on average, and was about as often too wide as too narrow.", "r²SCAN+U can choose the wrong magnetic order, or give one to a crystal that really has none."], "structure": {"cell": {"a": 4.7, "c": 8.914}, "sites": [["Mn", "2a", 0, 0, 0], ["Ti", "2a", 0, 0, 0.3334], ["Ta", "2a", 0, 0, 0.6651], ["O", "4c", 0.1872, 0.1872, 0.4961], ["O", "4c", 0.1947, 0.1947, 0.1652], ["O", "4c", 0.1962, 0.1962, 0.8322]], "relaxed_in": "r²SCAN+U (U = 1.7 eV on Mn and 1.4 eV on Ti)", "starting_structure": "a calculated one from the Alexandria database"}, "values": {"mean_charges_e": {"Mn": 1.9, "Ti": 2.41, "Ta": 3.04, "O": -1.23}, "mean_basin_volumes_Å3": {"Mn": 7.7, "Ti": 6.9, "Ta": 9.0, "O": 12.5}}, "ground_state": {"method": "r²SCAN+U", "program": "our DFT code", "energy_above_hull_meV_per_atom": 15, "magnetic_order": "antiferromagnetic"}, "run_times": {"this_property": ["Our DFT code, r²SCAN+U single point with Bader charges (36 atoms, 96 k-points, spin-polarised): 70 s on 16 vCPUs (AMD EPYC)."]}}